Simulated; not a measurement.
{"formula": "Sr2HoNbO6", "space_group": "P2_1/c", "property": "relaxed structure and formation energy", "method": {"name": "r²SCAN", "program": "our DFT code", "known_error": "On compounds of trivalent lanthanides with 4f in the core in our tests, it missed measured volumes by 1.5% and five formation enthalpies by 0.1 eV per atom on average. Its competing phases and elements may have used any of our builds. Put on one zero, their energies agreed within 0.13 meV per atom in nine of ten, but about one magnetic run in fifty ended in another state."}, "notes": ["A learned potential took the relaxation's first steps, and DFT finished it. No distortion of lower symmetry was looked for, except any that an order of spins or orbitals brings, so the crystal may be unstable against one.", "The hull is built from a list of measured and predicted phases of these elements, in the same method. Most of those were relaxed by a learned potential and then loosely by DFT, which in a few left the potential's cell as it was.", "A label such as O1 counts that element's sites, in the structure's order.", "Our list of phases has no other structure of this formula, so none was compared.", "Ho is calculated as trivalent, with its 4f electrons held in the core, so their moment and levels are left out. Its PAW file is pslibrary's, regenerated with an added f projector that was set by agreement with VASP.", "Holding 4f in the core leaves false steps in formation energy from one lanthanide to the next. In our tests against measurement, and relative to La₂O₃, the sesquioxides in plain r²SCAN are bound too weakly by 0.4 eV for each Pr, 0.25 for Nd and 0.1 for Sm, and too strongly by up to 0.1 for Tb to Er and 0.2 for Tm. Gd's and Lu's, with 4f in the valence, are 0.15 and 0.2 too weak on that scale. The steps are smaller in alloys. The energy above the hull mostly cancels these steps. A frozen 4f shell overstates the lanthanides' contraction. In our r²SCAN tests against measured cells, insulators' volumes were typically 2% too large with Pr or Nd and 1 to 2% too small with Dy to Tm, against 0.5% too large with Y, La or Lu.", "The gap in r²SCAN is usually too narrow, but the 4f levels that are left out, above all Pr's and Tb's, can really lie inside a wide gap, and make the real one narrower still."], "values": {"formation_energy_eV_per_atom": -3.41, "energy_above_hull_meV_per_atom": 0, "band_gap_eV": 3.83, "gap_is_direct": false, "least_direct_gap_eV": 3.88, "density_g_per_cm3": 6.28, "volume_Å3_per_atom": 14.0, "magnetic_order_without_4f_moments": "none", "dimensions_of_bonding": 3, "is_polar": false, "nearest_neighbours_Å": {"Nb–O": 2.0, "Ho–O": 2.23, "Sr–O": 2.51}, "neighbours": {"Sr": "8 O at 2.51 to 2.91 Å [2 more O at 3.32 to 3.33 Å]", "Ho": "6 O at 2.23 Å [HoO₆ octahedron]", "Nb": "6 O at 2.00 Å [NbO₆ octahedron]", "O1": "1 Nb at 2.00 Å, 1 Ho at 2.23 Å and 2 Sr at 2.51 and 2.64 Å", "O2": "1 Nb at 2.00 Å, 1 Ho at 2.23 Å and 3 Sr (1 at 2.54, 1 at 2.79 and 1 at 2.91 Å)", "O3": "1 Nb at 2.00 Å, 1 Ho at 2.23 Å and 3 Sr (1 at 2.54, 1 at 2.78 and 1 at 2.91 Å)"}, "shortest_distances_of_other_pairs_Å": {"Sr–Ho": 3.41, "Sr–Nb": 3.41}, "lowest_mixture_of_other_formulas": [{"formula": "Sr4Nb2O9", "space_group": "P6_3/m", "share_of_atoms": 0.75, "formation_energy_eV_per_atom": -3.182, "structure_is_from": "the Materials Project"}, {"formula": "Ho2O3", "space_group": "Ia-3", "share_of_atoms": 0.25, "formation_energy_eV_per_atom": -3.946, "structure_is_from": "the Materials Project"}], "energy_above_that_mixture_meV_per_atom": -37}, "structure": {"cell": {"a": 5.797, "b": 5.87, "c": 10.049, "beta": 125.04}, "sites": [["Sr", "4e", 0.2579, 0.0362, 0.7497], ["Ho", "2a", 0, 0, 0], ["Nb", "2d", 0.5, 0, 0.5], ["O", "4e", 0.1848, 0.0229, 0.2646], ["O", "4e", 0.2668, 0.6984, 0.0406], ["O", "4e", 0.3479, 0.2253, 0.0439]], "relaxed_in": "r²SCAN", "before_relaxation": {"source": "a calculated one from the Open Quantum Materials Database", "space_group": "P2_1/c", "cell": {"a": 5.796, "b": 5.881, "c": 10.057, "beta": 125.01}, "sites": [["Sr", "4e", 0.258, 0.0389, 0.7494], ["Ho", "2a", 0, 0, 0], ["Nb", "2d", 0.5, 0, 0.5], ["O", "4e", 0.1793, 0.0255, 0.2632], ["O", "4e", 0.2636, 0.6967, 0.0424], ["O", "4e", 0.3522, 0.2212, 0.0463]]}}, "notes_on_the_results": {"notes": ["Through its 8 O, Sr shares faces with 1 Ho and 1 Nb, edges with 4 Sr, 2 Ho and 2 Nb, and corners with 6 Sr, 1 Ho and 1 Nb. Through its 6 O, Ho shares faces with 2 Sr, edges with 4 Sr, and corners with 2 Sr and 6 Nb. Through its 6 O, Nb shares faces with 2 Sr, edges with 4 Sr, and corners with 2 Sr and 6 Ho.", "The formation energy is relative to fcc Sr (ferromagnetic in r²SCAN, unlike the real metal; the moments lower that metal by about 8 meV per Sr atom), hcp Ho (taken without spin, though weak 5d moments would lower that metal by about 20 meV per atom in r²SCAN with 4f frozen), bcc Nb and O₂ molecules.", "The relaxed crystal is itself among the listed phases, one built by analogy with a form of Sr₂YNbO₆.", "No moments survive from a start with parallel spins.", "The band gap is indirect, from a point near k = (0.17, 0, −0.31) to Γ. At their nearest, the two edges' k-points lie 0.21 Å⁻¹ apart. The least direct gap lies at Γ. Here k is in the reciprocal axes of the conventional cell."]}, "run_times": {"relaxation_and_ground_state": ["The learned potential PET-OMat, first guess at the structure, which DFT may not use (20 atoms): 8 s on 4 vCPUs (AMD EPYC).", "Our DFT code, r²SCAN single point (20 atoms, 36 k-points, spin-polarised): 21 s on 4 vCPUs (AMD EPYC).", "Our DFT code, r²SCAN single point (20 atoms, 150 k-points): 12 s on 16 vCPUs (AMD EPYC).", "Our DFT code, r²SCAN relaxation (20 atoms, 36 k-points, 5 steps): 11 s on 16 vCPUs (AMD EPYC).", "Our DFT code, r²SCAN single point with band energies, 2 runs (20 atoms, 36 k-points): 13 s (bands at 61 k-points) and 14 s (bands at 96 k-points) on 16 vCPUs (AMD EPYC).", "Together these used 15 vCPU-minutes."]}}